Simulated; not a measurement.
{"formula": "Sr3TaP4", "space_group": "Pnma", "property": "Bader charges", "method": {"name": "r²SCAN+rVV10, with Bader's analysis of the density", "program": "our DFT code", "known_error": "In our tests on over 100 crystals, our DFT code's and VASP's mean charges of an element differed by 0.01 e in the median, and by about 0.3 e at most, in perchlorates, where our DFT code's match a calculation with all the electrons."}, "notes": ["Sites are numbered by element in the order of the structure's list, and are given only where an element's atoms differ by 0.05 e or more.", "A Bader charge is not an oxidation state: in a salt it's usually smaller, and in an alloy it also counts how the atoms share the space.", "Our own script averages the atoms' charges, and gives any maximum of the density on a bond between two like atoms of a non-metal or metalloid to those atoms.", "Electrons between the atoms, as in an electride, count as an atom's unless the density has a maximum there.", "The values leave out spin–orbit coupling."], "values": {"mean_charges_e": {"Sr": 1.43, "Ta": 1.4, "P": -1.43}, "charges_of_unlike_sites_e": {"P1": -1.67, "P2": -1.51, "P3": -1.26}, "mean_basin_volumes_Å3": {"Sr": 19.8, "Ta": 17.1, "P": 32.3}}, "structure": {"cell": {"a": 8.557, "b": 10.213, "c": 9.412}, "sites": [["Sr", "4c", 0.1432, 0.25, 0.0791], ["Sr", "8d", 0.0595, 0.5488, 0.3082], ["Ta", "4c", 0.2444, 0.25, 0.5223], ["P", "4c", 0.0008, 0.25, 0.4026], ["P", "4c", 0.1877, 0.25, 0.7633], ["P", "8d", 0.1317, 0.5413, 0.9839]], "relaxed_in": "r²SCAN+rVV10", "starting_structure": "a calculated one from the Alexandria database"}, "ground_state": {"method": "r²SCAN+rVV10", "program": "our DFT code", "energy_above_hull_meV_per_atom": 99, "magnetic_order": "none"}, "run_times": {"this_property": ["Our DFT code, r²SCAN+rVV10 single point with Bader charges (32 atoms, 120 k-points): 36 s on 16 vCPUs (AMD EPYC)."]}}